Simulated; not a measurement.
{"formula": "Ca2Ni2Zn3", "space_group": "C2/m", "property": "Bader charges", "method": {"name": "r²SCAN, with Bader's analysis of the density", "program": "our DFT code", "known_error": "In our tests on over 100 crystals, our DFT code's and VASP's mean charges of an element differed by 0.01 e in the median, and by about 0.3 e at most, in perchlorates, where our DFT code's match a calculation with all the electrons."}, "notes": ["Sites are numbered by element in the order of the structure's list, and are given only where an element's atoms differ by 0.05 e or more.", "A Bader charge is not an oxidation state: in a salt it's usually smaller, and in an alloy it also counts how the atoms share the space.", "Our own script averages the atoms' charges, and gives any maximum of the density on a bond between two like atoms of a non-metal or metalloid to those atoms.", "Electrons between the atoms, as in an electride, count as an atom's unless the density has a maximum there."], "structure": {"cell": {"a": 10.207, "b": 3.984, "c": 7.003, "beta": 117.89}, "sites": [["Ca", "4i", 0.3625, 0, 0.2319], ["Ni", "4i", 0.3758, 0, 0.8043], ["Zn", "2a", 0, 0, 0], ["Zn", "4i", 0.156, 0, 0.4315]], "relaxed_in": "r²SCAN", "starting_structure": "a calculated one from the Open Quantum Materials Database"}, "values": {"mean_charges_e": {"Ca": 1.32, "Ni": -0.81, "Zn": -0.34}, "charges_of_unlike_sites_e": {"Zn1": -0.3, "Zn2": -0.36}, "mean_basin_volumes_Å3": {"Ca": 14.6, "Ni": 19.1, "Zn": 19.4}}, "ground_state": {"method": "r²SCAN", "program": "our DFT code", "energy_above_hull_meV_per_atom": 0, "magnetic_order": "none"}, "run_times": {"this_property": ["Our DFT code, r²SCAN single point with Bader charges (7 atoms, 756 k-points): 15 s on 16 vCPUs (AMD EPYC)."]}}